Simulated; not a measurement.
{"material": "amorphous ZrO₂", "defect": "interstitial Ca", "method": "These results are calculated by density functional theory, in the hybrid HSE06 unless a key names another functional. The film is modelled by 6 periodic cells, with no surface, which were chosen from 12 for a low energy and a wide gap. First the learned potential PET-MAD-S 1.6 quenched them from the melt at about 70 K/ps, with springs to keep hot anions from pairing. r²SCAN then aged each by keeping whichever of over 100 local disturbances lowered it, and r²SCAN+rVV10 relaxed it to zero stress. Plain r²SCAN then relaxed its atoms once more. Each site is a random hollow of a cell. The film only relaxes about the defect, and isn't melted or annealed with it, so an impurity that was there during growth may be bonded otherwise. The search can move the defect by a bond or more, and to another place at each charge. Our plane-wave PAW DFT code relaxed each charge at fixed volume and spin, first in r²SCAN (500 eV) from distorted starts and from the neighbouring charges' structures, and then in HSE06 (450 eV) from the best of those, at Γ. Spin–orbit coupling and zero-point motion are left out. Charged cells have Kumagai and Oba's correction, and vertical levels that of Gake et al., both in our own code, with the film's dielectric constants from perturbation theory in r²SCAN, at Γ in one to three of its cells.", "known_error": "In our tests, mostly on vacancies, H and main-group guests in oxides and nitrides, a site's thermodynamic level in HSE06 moved by 0.05 eV in VASP at the same structures (root mean square), by 0.2 in a cell four times as large, and by 0.2 with 60% more starts, which moved a mean of six sites by 0.1. Most hardly moved, and a few by 1 eV or more. Those starts moved HSE06's vertical levels by 0.4 eV, and formation energies in both HSE06 and r²SCAN by 0.2, apart from two sites in Si₃N₄. Where we compared them, HSE06's gaps of such cells lay from about 1.5 eV under measured ones (SiO₂ and AlN) to about 1 over (Nb₂O₅), so whether a level near an edge is in a real film's gap isn't settled.", "check_against_measurements": "In HSE06, eleven vertical levels in amorphous oxides were 0.9 eV from measured absorption, photoemission and detrapping energies (root mean square), which misses our bar of 0.6, though an absorption also has the attraction that these leave out. The error in a change was 1.2 eV, against 2.1 for predicting none. HSE06's thermodynamic levels in two silicate glasses failed against redox potentials in melts: under 80% of pairs were in order, and changes were worse than predicting none. A melt compensates each charge and these cells don't, and the errors follow the defect's charge, by about 1 eV for each unit.", "definitions": "A level is the Fermi level at which two relaxed charges are equal in energy, whatever barrier lies between them. A vertical level keeps the atoms of its first charge, and has no attraction between electron and hole. Each method's edges are its own highest filled and lowest empty levels of the same cell with nothing added. They can be tail states, and they and the film's own traps can lie on the miscoordinated atoms that a fast quench leaves. U is the level at which a charge gains an electron less that at which it loses one. It is given only at sites where every carrier is on or beside the defect, and the spin on the Ca changes in both steps with no bond between anions made or broken, so its mean needn't be the difference of the mean levels. A carrier counts as spread if under about half of it lies in a sphere of 15 atoms' volume. So small a cell can't hold a shallow, hydrogen-like state. A state with no unpaired electron is spin-restricted. Each method has its own state of each charge, which is the lowest that it found, except that one with a spread carrier has to be 0.7 eV lower to count, and one with a carrier trapped elsewhere 0.5 eV. Charges that weren't tried can be lower, as the film itself can trap further carriers. A bond is any contact within 0.45 Å of the covalent radii's sum that no third atom bridges at over 80°. Formation energies have the Fermi level at the method's own valence edge, and exchange atoms with fcc Ca. They leave out what the glass itself gained, where undoing the defect shows a gain. If the Ca held all the change, its formal valence would be the charge. An atom's spin or share is that in its Voronoi cell.", "charges_tried": ["+2", "+1", "0"], "site": "1 of 6", "place_angstrom": [8.03, 10.05, 8.02], "the_host_cells_atoms_by_number_of_bonds_in_r2scan": {"O": {"2": 1, "3": 48, "4": 23}, "Zr": {"5": 1, "6": 12, "7": 23}}, "structure_before_relaxing_made_from_the_r2scan_host": {"lattice_angstrom": [[10.781, -0.243, 0.271], [-0.239, 11.402, 0.036], [0.272, 0.034, 10.858]], "positions_angstrom": {"O1": [11.08, 0.84, 10.55], "O2": [0.97, 1.37, 7.25], "O3": [10.12, 6.13, 8.56], "O4": [5.57, 4.63, 1.1], "O5": [1.54, 9.35, 1.35], "O6": [9.0, 8.12, 9.72], "O7": [5.75, 11.24, 7.45], "O8": [2.54, 5.81, 5.42], "O9": [9.94, 6.13, 0.72], "O10": [10.01, 3.56, 1.99], "O11": [0.52, 10.02, 9.43], "O12": [8.1, 4.27, 5.64], "O13": [11.04, 8.69, 3.85], "O14": [5.45, 4.95, 3.89], "O15": [10.36, 9.97, 7.36], "O16": [4.99, 7.62, 0.93], "O17": [-0.52, 7.84, 6.15], "O18": [5.62, 1.86, 1.36], "O19": [8.41, 4.07, 10.84], "O20": [6.07, 11.73, 3.92], "O21": [2.15, 5.17, 8.2], "O22": [10.06, 2.67, 4.63], "O23": [7.68, 6.67, 6.72], "O24": [0.89, 3.88, 10.21], "O25": [4.41, 1.62, 6.08], "O26": [2.54, 5.73, 0.32], "O27": [3.29, 10.88, 4.7], "O28": [9.12, -0.2, 4.6], "O29": [1.23, 0.35, 2.14], "O30": [2.76, -0.11, 10.47], "O31": [3.28, 3.02, 0.6], "O32": [5.83, 7.79, 3.59], "O33": [5.27, 1.02, 9.83], "O34": [-0.43, 5.56, 4.37], "O35": [0.93, 6.89, 2.11], "O36": [8.14, 5.87, 2.97], "O37": [4.39, 6.22, 8.71], "O38": [1.71, 8.08, 8.19], "O39": [9.53, 9.22, 1.45], "O40": [6.79, 6.54, 9.44], "O41": [3.18, 8.34, 5.77], "O42": [7.19, 1.91, 5.92], "O43": [7.02, 2.24, 8.62], "O44": [8.09, 4.61, 8.17], "O45": [1.83, 4.36, 2.76], "O46": [7.95, 9.43, 6.35], "O47": [5.34, 3.95, 9.29], "O48": [3.11, 2.7, 8.68], "O49": [8.62, 0.52, 7.54], "O50": [9.14, 12.41, 2.06], "O51": [3.34, 8.42, 10.37], "O52": [5.46, 3.86, 6.73], "O53": [7.6, 7.27, 0.99], "O54": [1.35, 13.51, 4.16], "O55": [4.26, 8.84, 8.1], "O56": [7.71, 1.47, 0.09], "O57": [8.6, 8.17, 4.15], "O58": [2.2, 3.26, 6.22], "O59": [4.01, -0.4, 2.04], "O60": [6.9, -1.09, 1.78], "O61": [2.76, 11.06, 7.49], "O62": [4.19, 2.66, 3.62], "O63": [8.66, 10.75, 9.94], "O64": [9.89, 2.33, 8.91], "O65": [3.8, 6.16, 2.57], "O66": [6.35, 9.64, 9.93], "O67": [5.17, 6.74, 6.21], "O68": [7.3, 2.79, 3.3], "O69": [0.91, -0.24, 4.74], "O70": [3.38, 8.62, 3.16], "O71": [10.54, 3.9, 6.92], "O72": [5.75, 9.67, 5.21], "Zr73": [6.19, 6.28, 2.16], "Zr74": [4.95, 2.17, 7.93], "Zr75": [7.76, 9.18, 0.33], "Zr76": [7.16, 0.15, 9.12], "Zr77": [3.02, 6.83, 7.28], "Zr78": [8.75, 6.02, 10.06], "Zr79": [9.77, 7.43, 2.54], "Zr80": [0.27, 10.77, 0.55], "Zr81": [10.62, 0.96, 3.77], "Zr82": [2.57, 9.82, 9.11], "Zr83": [2.13, -1.22, 3.24], "Zr84": [5.73, 3.05, 4.8], "Zr85": [5.13, 9.99, 3.16], "Zr86": [10.4, 0.12, 8.64], "Zr87": [6.22, 5.5, 7.68], "Zr88": [3.86, 4.08, 2.33], "Zr89": [1.07, 3.33, 8.03], "Zr90": [9.64, 2.4, 0.26], "Zr91": [5.27, 7.92, 9.79], "Zr92": [7.38, -0.11, 5.74], "Zr93": [3.96, 6.89, 4.46], "Zr94": [7.01, 7.96, 5.35], "Zr95": [8.51, 2.8, 7.26], "Zr96": [2.76, 7.63, 1.37], "Zr97": [10.51, 8.19, 8.39], "Zr98": [3.4, 4.5, 9.7], "Zr99": [1.14, 4.1, 4.72], "Zr100": [0.68, 5.1, 1.08], "Zr101": [4.07, 1.07, 11.47], "Zr102": [4.12, 10.05, 6.43], "Zr103": [8.82, 4.11, 3.72], "Zr104": [6.63, 3.13, 10.69], "Zr105": [2.4, 1.22, 5.74], "Zr106": [7.3, 1.0, 2.21], "Zr107": [9.49, 5.68, 6.56], "Zr108": [9.9, 9.42, 5.4], "Ca109": [8.03, 10.05, 8.02]}}, "gap_in_hse06_ev": 5.28, "gap_in_r2scan_ev": 4.11, "levels": [{"charges": "+2/+1", "above_valence_edge_in_hse06_ev": 4.54, "below_conduction_edge_in_hse06_ev": 0.74, "above_valence_edge_in_r2scan_ev": 3.71, "notes_on_hse06": ["Here a carrier lies mainly on the film's atoms beyond the defect's first neighbours at charge +1, in a trap that the film has anyway or that the defect made."]}, {"charges": "+1/0", "above_valence_edge_in_hse06_ev": 4.63, "below_conduction_edge_in_hse06_ev": 0.65, "above_valence_edge_in_r2scan_ev": 3.76, "notes_on_hse06": ["Here a carrier lies mainly on the film's atoms beyond the defect's first neighbours at charge +1 and 0, in a trap that the film has anyway or that the defect made."]}], "states_in_hse06": [{"charge": "+2", "unpaired_electrons": 0, "lowest_of_the_charges_tried_at_fermi_levels": "below 4.54 eV", "formation_energy_in_r2scan_ev": -7.2, "correction_included_in_hse06_ev": 0.77, "bonds_of_the_added_Ca": "O at 2.15, O at 2.29, O at 2.36, O at 2.38, O at 2.42, O at 2.74 Å", "other_minima": [{"uncorrected_energy_over_this_in_hse06_ev": 0.45, "unpaired_electrons": 0}], "unpaired_electrons_tried_in_either_method": [0], "starts": {"HSE06": 2, "r²SCAN": 7}, "largest_force_ev_per_angstrom": 0.029, "relaxed_positions_of_atoms_that_moved_over_0.15_angstrom": {"O5": [1.29, 9.2, 1.42], "O7": [6.04, 10.86, 7.4], "O9": [10.05, 6.36, 0.8], "O10": [9.88, 3.76, 1.96], "O13": [11.38, 8.66, 4.08], "O14": [5.22, 4.88, 3.94], "O15": [10.22, 9.92, 7.44], "O23": [7.58, 6.74, 6.52], "O27": [3.48, 10.83, 4.65], "O28": [9.28, -0.16, 4.66], "O33": [5.2, 0.91, 9.7], "O35": [1.13, 6.8, 2.26], "O36": [7.7, 6.0, 3.44], "O39": [9.55, 9.43, 1.31], "O40": [6.85, 6.75, 9.2], "O46": [8.07, 9.31, 6.0], "O50": [9.15, 12.57, 2.1], "O51": [3.34, 8.57, 10.44], "O57": [8.95, 8.35, 3.83], "O61": [2.88, 10.99, 7.38], "O66": [6.41, 9.51, 9.86], "O67": [4.97, 6.53, 6.25], "O69": [1.06, -0.21, 4.8], "O72": [5.87, 9.56, 5.1], "Zr78": [8.78, 6.13, 10.18], "Zr79": [10.39, 7.85, 2.42], "Zr80": [0.33, 10.89, 0.48], "Zr83": [2.26, -1.13, 3.28], "Zr94": [7.33, 7.77, 4.77], "Zr97": [10.67, 8.15, 8.43], "Zr102": [4.26, 9.91, 6.37], "Zr108": [10.07, 9.45, 5.42], "Ca109": [7.57, 8.66, 7.98]}}, {"charge": "+1", "unpaired_electrons": 1, "carriers": "some trapped elsewhere in the film", "lowest_of_the_charges_tried_at_fermi_levels": "above 4.54 eV and below 4.63 eV", "formation_energy_in_r2scan_ev": -3.5, "correction_included_in_hse06_ev": 0.33, "bonds_of_the_added_Ca": "O at 2.15, O at 2.29, O at 2.32, O at 2.39, O at 2.43, O at 2.69 Å", "atoms_with_most_spin": [{"atom": "Zr76", "spin": 0.42, "from_the_added_atom_angstrom": 3.2, "bonds": "O at 2.07, O at 2.15, O at 2.15, O at 2.16, O at 2.27, O at 2.31, O at 2.46 Å"}, {"atom": "Zr75", "spin": 0.14, "from_the_added_atom_angstrom": 3.3, "bonds": "O at 2.06, O at 2.07, O at 2.10, O at 2.13, O at 2.13, O at 2.18 Å"}], "other_minima": [{"uncorrected_energy_over_this_in_hse06_ev": 0.13, "unpaired_electrons": 1}], "unpaired_electrons_tried_in_either_method": [1], "starts": {"HSE06": 2, "r²SCAN": 12}, "largest_force_ev_per_angstrom": 0.028, "relaxed_positions_of_atoms_that_moved_over_0.15_angstrom": {"O5": [1.29, 9.21, 1.42], "O7": [6.03, 10.81, 7.39], "O9": [10.04, 6.36, 0.8], "O10": [9.88, 3.76, 1.96], "O13": [11.38, 8.66, 4.07], "O14": [5.2, 4.85, 3.96], "O19": [8.39, 4.22, 10.83], "O23": [7.58, 6.74, 6.51], "O27": [3.48, 10.82, 4.66], "O28": [9.28, -0.16, 4.65], "O33": [5.19, 0.93, 9.72], "O35": [1.13, 6.8, 2.25], "O36": [7.7, 5.99, 3.44], "O39": [9.54, 9.44, 1.31], "O40": [6.85, 6.73, 9.19], "O46": [8.08, 9.31, 6.0], "O50": [9.15, 12.56, 2.1], "O51": [3.33, 8.57, 10.45], "O53": [7.48, 7.22, 0.88], "O57": [8.95, 8.34, 3.83], "O61": [2.89, 10.99, 7.4], "O62": [4.21, 2.5, 3.56], "O66": [6.39, 9.47, 9.82], "O67": [4.98, 6.52, 6.25], "O69": [1.06, -0.21, 4.79], "O72": [5.88, 9.55, 5.1], "Zr78": [8.77, 6.15, 10.18], "Zr79": [10.38, 7.86, 2.4], "Zr80": [0.32, 10.9, 0.47], "Zr83": [2.26, -1.13, 3.27], "Zr94": [7.33, 7.78, 4.77], "Zr97": [10.66, 8.16, 8.43], "Zr102": [4.28, 9.92, 6.39], "Zr108": [10.08, 9.45, 5.42], "Ca109": [7.55, 8.67, 7.98]}}, {"charge": "0", "unpaired_electrons": 0, "carriers": "some trapped elsewhere in the film", "lowest_of_the_charges_tried_at_fermi_levels": "above 4.63 eV", "formation_energy_in_r2scan_ev": 0.27, "bonds_of_the_added_Ca": "O at 2.15, O at 2.30, O at 2.31, O at 2.40, O at 2.48, O at 2.64, O at 2.84 Å", "trapped_pairs": [{"what": "a pair of electrons", "mainly_on": [{"atom": "Zr76", "share": 0.21, "from_the_added_atom_angstrom": 3.3, "bonds": "O at 2.04, O at 2.15, O at 2.15, O at 2.23, O at 2.26, O at 2.30, O at 2.47 Å"}, {"atom": "Zr106", "share": 0.18, "from_the_added_atom_angstrom": 6.0, "bonds": "O at 2.07, O at 2.11, O at 2.13, O at 2.16, O at 2.25, O at 2.46 Å"}, {"atom": "Zr75", "share": 0.17, "from_the_added_atom_angstrom": 3.3, "bonds": "O at 2.07, O at 2.09, O at 2.10, O at 2.12, O at 2.21, O at 2.21 Å"}]}], "other_minima": [{"uncorrected_energy_over_this_in_hse06_ev": 0.11, "unpaired_electrons": 2}, {"uncorrected_energy_over_this_in_hse06_ev": 0.67, "unpaired_electrons": 0, "carriers": "on or beside the defect"}], "unpaired_electrons_tried_in_either_method": [0, 2], "starts": {"HSE06": 3, "r²SCAN": 22}, "largest_force_ev_per_angstrom": 0.039, "relaxed_positions_of_atoms_that_moved_over_0.15_angstrom": {"O5": [1.29, 9.22, 1.42], "O7": [6.06, 10.85, 7.42], "O9": [10.04, 6.37, 0.81], "O10": [9.9, 3.73, 1.95], "O13": [11.4, 8.67, 4.07], "O14": [5.15, 4.81, 3.97], "O18": [5.7, 1.78, 1.21], "O19": [8.39, 4.24, 10.86], "O23": [7.57, 6.74, 6.5], "O27": [3.46, 10.81, 4.69], "O28": [9.29, -0.18, 4.62], "O33": [5.15, 0.92, 9.71], "O35": [1.12, 6.8, 2.25], "O36": [7.69, 5.99, 3.45], "O39": [9.55, 9.46, 1.31], "O40": [6.84, 6.74, 9.18], "O46": [8.1, 9.32, 6.0], "O49": [8.71, 0.61, 7.43], "O53": [7.44, 7.19, 0.87], "O56": [7.82, 1.63, -0.04], "O57": [8.97, 8.32, 3.83], "O60": [6.98, -1.36, 2.05], "O61": [2.89, 11.0, 7.43], "O62": [4.21, 2.46, 3.49], "O63": [8.66, 10.65, 9.73], "O66": [6.37, 9.47, 9.85], "O67": [4.95, 6.48, 6.27], "O69": [1.06, -0.19, 4.76], "O72": [5.89, 9.54, 5.16], "Zr75": [7.71, 9.33, 0.37], "Zr76": [7.14, 0.21, 9.3], "Zr78": [8.74, 6.16, 10.17], "Zr79": [10.38, 7.87, 2.39], "Zr80": [0.3, 10.93, 0.48], "Zr83": [2.26, -1.12, 3.27], "Zr84": [5.72, 2.9, 4.72], "Zr94": [7.34, 7.78, 4.77], "Zr102": [4.29, 9.94, 6.44], "Zr106": [7.33, 0.77, 1.99], "Zr108": [10.09, 9.46, 5.41], "Ca109": [7.52, 8.71, 7.99]}}]}